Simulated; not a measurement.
{"formula": "Ba5Au2O8", "space_group": "I4/mmm", "property": "Seebeck coefficient against doping and temperature", "of": {"carriers": "holes"}, "method": {"name": "Boltzmann equation at a constant relaxation time, on HSE06's bands with spin–orbit coupling, as our own script fitted them to its levels and r²SCAN's", "program": "The DFT code and BoltzTraP2 26.3.1", "known_error": "In our only tests with gaps over 1 eV in r²SCAN, on three oxides and TiCoSb, whose gaps reach 2.2 eV, it fell short of all 14 measured coefficients, typically by a third."}, "notes": ["BoltzTraP2 interpolated the bands from 67 k-points that symmetry leaves distinct, and misses further points near the edges by about 1 meV.", "Each mass is that of one parabolic band with as many holes and the same conductivity or Seebeck coefficient.", "The values without an axis are for grains of all orientations side by side.", "While one sign of carrier conducts, the coefficient depends on how the relaxation time changes with energy, and not on its length. The second set of values has scattering in proportion to the density of states, which in doped crystals missed measurements by more, nearly always falling short, and sometimes had the wrong sign.", "Doping only moves the Fermi level in the static crystal's bands, which is crude at 10²¹ per cm³. Phonon drag and polarons are left out, and whether the crystal can be so doped or so heated isn't calculated.", "The remaining notes are on the crystal's structure and ground state.", "In our tests on compounds of Rh, Ir, Pd, Pt or Au with oxygen or a halogen, the gap in r²SCAN was typically 30 to 50% narrower than HSE06's, which may itself be too wide."], "caution": "Some of these results are doubtful; see the notes after them.", "structure": {"cell": {"a": 8.662, "c": 7.01}, "sites": [["Ba", "2a", 0, 0, 0], ["Ba", "8h", 0.2775, 0.2775, 0], ["Au", "4d", 0, 0.5, 0.25], ["O", "16n", 0, 0.2647, 0.2352]], "relaxed_in": "r²SCAN", "starting_structure": "a calculated one, made by putting other elements into a structure from the Materials Project or the Crystallography Open Database and relaxing it with the learned potential PET-OMat"}, "values": {"net_doping_per_cm3": [1e+18, 1e+19, 1e+20, 1e+21], "seebeck_coefficient_microvolt_per_K": {"300 K": [621, 423, 233, 89], "600 K": [724, 526, 330, 152], "900 K": [780, 581, 384, 195]}, "seebeck_coefficient_with_scattering_by_density_of_states_microvolt_per_K": {"300 K": [558, 360, 171, 34], "600 K": [648, 450, 254, 79], "900 K": [705, 507, 310, 123]}, "seebeck_coefficient_by_axis_microvolt_per_K": {"a": {"300 K": [631, 434, 243, 97], "600 K": [737, 539, 343, 164], "900 K": [790, 592, 394, 204]}, "c": {"300 K": [606, 408, 218, 73], "600 K": [701, 502, 307, 128], "900 K": [759, 560, 363, 176]}}, "conductivity_over_relaxation_time_1e18_per_ohm_m_s": {"300 K": [0.012, 0.12, 1.2, 11], "600 K": [0.01, 0.1, 1.0, 9.0], "900 K": [0.008, 0.08, 0.79, 7.1]}, "conductivity_over_relaxation_time_by_axis_1e18_per_ohm_m_s": {"a": {"300 K": [0.01, 0.1, 1.1, 11], "600 K": [0.0098, 0.098, 0.98, 9.1], "900 K": [0.0081, 0.081, 0.8, 7.4]}, "c": {"300 K": [0.015, 0.15, 1.5, 11], "600 K": [0.011, 0.11, 1.1, 8.7], "900 K": [0.0079, 0.079, 0.78, 6.5]}}, "fermi_level_below_the_valence_band_top_eV": {"300 K": [-0.12, -0.06, 0.01, 0.12], "600 K": [-0.3, -0.19, -0.06, 0.09], "900 K": [-0.52, -0.34, -0.16, 0.04]}, "conductivity_mass_in_electron_masses": {"300 K": [2.3, 2.3, 2.3, 2.6], "600 K": [2.7, 2.7, 2.8, 3.1], "900 K": [3.5, 3.5, 3.6, 4.0]}, "seebeck_mass_in_electron_masses": {"300 K": [2.7, 2.7, 2.7, 3.1], "600 K": [3.0, 3.0, 3.0, 3.1], "900 K": [3.1, 3.1, 3.1, 3.1]}, "highest_power_factor_over_relaxation_time_1e10_W_per_m_K2_s": {"300 K": 8.9, "600 K": 21, "900 K": 27}, "doping_at_that_power_factor_per_cm3": {"300 K": 6e+20, "600 K": 9e+20, "900 K": 1e+21}, "seebeck_coefficient_at_that_power_factor_microvolt_per_K": {"300 K": 113, "600 K": 157, "900 K": 195}, "gap_of_these_bands_eV": 2.86}, "ground_state": {"method": "r²SCAN", "program": "dft", "energy_above_hull_meV_per_atom": 0, "magnetic_order": "none"}, "notes_on_the_results": {"notes": ["The bands are r²SCAN's, corrected by a fit to HSE06's own levels at 36 k-points. Near the edges the fit misses a point that is left out of it by about 3 meV, on average.", "The bands have a gap of 2.86 eV, against a gap of 1.67 eV in r²SCAN with spin–orbit coupling.", "Within 0.3 eV of their top, the valence bands have maxima at the zone-boundary point k = (1, 0, 0) (one valley) and at the zone-boundary point k = (1, 0, 0) (one valley, 0.05 eV lower). Here k is in the reciprocal axes of the conventional cell. Valleys with a barrier of under 15 meV between them count as one.", "The highest power factor is sought among the dopings of 10¹⁷ to 10²¹ per cm³ that give the coefficient the carriers' own sign, and leave the Fermi level within 0.5 eV of the gap. At 900 K it is still rising at one of those limits."]}, "run_times": {"this_property": ["r²SCAN+SOC single point with band energies, 4 runs (15 atoms, 32 k-points): from 11 s (bands at 6 k-points) to 30 s (bands at 48 k-points) on 16 vCPUs (AMD EPYC), summing to 71 s.", "Gaussian-process model of a hybrid's correction to the bands, 3 runs: 1 to 2 s each on 4 vCPUs (AMD EPYC), summing to 5 s.", "HSE06+SOC single point with band energies, 3 runs (15 atoms, 3×3×3 k-mesh, light settings): from 48 s to 68 s (both of those: bands at 9 k-points) on 32 vCPUs (AMD EPYC), summing to 2.9 min.", "BoltzTraP2, band interpolation and Boltzmann transport (15 atoms, 12 bands, 67 irreducible k-points): 6 s on 4 vCPUs (AMD EPYC).", "BoltzTraP2, band interpolation and search for valleys (15 atoms, 12 bands, 67 irreducible k-points): 3 s on 4 vCPUs (AMD EPYC).", "Together these used 1.9 vCPU-hours."]}}